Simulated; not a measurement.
{"formula": "SrRhPtSi2", "space_group": "I-4m2", "property": "electric field gradients and quadrupole couplings", "method": {"name": "r²SCAN", "program": "dft", "known_error": "These runs use's own PAW data, which differ from the ground state's."}, "notes": ["The gradients are for atoms at rest. Vzz is the tensor's principal value of largest size. A coupling is the size of eQVzz/h, for the isotope's tabulated quadrupole moment Q (Stone, IAEA, INDC(NDS)-0833, 2021).", "Spin–orbit coupling is left out, which can move the gradients at and beside Pt. In our tests it moved some heavy elements' by next to nothing, and Bi's in Bi₂Se₃ by over half.", "We haven't compared a gradient at Pt with measurement, so the known error doesn't cover it."], "caution": "Some of these results are doubtful; see the notes after them.", "values": {"sites": {"Sr": {"Vzz_1e21_V_per_m2": -2.72, "asymmetry": 0.0, "isotope": "87Sr", "quadrupole_coupling_size_MHz": 20.1, "highest_NQR_line_MHz": 3.35}, "Rh": {"Vzz_1e21_V_per_m2": -3.99, "asymmetry": 0.0}, "Pt": {"Vzz_1e21_V_per_m2": -3.68, "asymmetry": 0.0, "Vzz_axis": "along c"}, "Si": {"Vzz_1e21_V_per_m2": 1.49, "asymmetry": 0.59}}}, "structure": {"cell": {"a": 4.141, "c": 10.449}, "sites": [["Sr", "2a", 0, 0, 0], ["Rh", "2c", 0, 0.5, 0.25], ["Pt", "2d", 0, 0.5, 0.75], ["Si", "4e", 0, 0, 0.3726]], "relaxed_in": "r²SCAN", "starting_structure": "a calculated one from the Alexandria database"}, "ground_state": {"method": "r²SCAN", "program": "dft", "energy_above_hull_meV_per_atom": 58, "magnetic_order": "none"}, "notes_on_the_results": {"notes": ["By Löwdin's projections in the DFT code, Pt's d orbitals hold 8.93 electrons, and dxy + dx²−y² − (dxz + dyz)/2 − dz² is −0.08, with z along the axis of Vzz. These counts move charge from anions to cations, so they compare only between sites with like neighbours, and to about 0.03 electron. A positive imbalance makes Vzz more positive, but uneven p orbitals, which aren't counted, often outweigh it.", "The gradient at Pt is what is left of large parts that cancel.", "At Sr, Rh and Si, a coarser mesh of k-points may change the gradient by up to a quarter, or by 0.04 × 10²¹ V/m² where it is small."]}, "run_times": {"this_property": ["r²SCAN single point with electric field gradients (5 atoms, 4,608 k-points): 24 s on 4 vCPUs (AMD EPYC).", "r²SCAN single point with electric field gradients on a coarser k-mesh as a check (5 atoms, 2,025 k-points): 48 s on 4 vCPUs (Intel Xeon).", "r²SCAN single point (5 atoms, 972 k-points): 14 s on 4 vCPUs (AMD EPYC).", "Together these used 5.7 vCPU-minutes."]}}